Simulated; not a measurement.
{"formula": "Zr3Ni2Pd2Sb4", "space_group": "Pm", "property": "Seebeck coefficient against doping and temperature", "of": {"carriers": "electrons"}, "method": {"name": "Boltzmann equation at a constant relaxation time, on r²SCAN's bands with spin–orbit coupling", "program": "The DFT code and BoltzTraP2 26.3.1", "known_error": "In our tests on six undoped semimetals at 300 K, it had the wrong sign in four, and missed the measured coefficients by 9 to 177 μV/K. In later tests with the DFT code on ScAs and WSi₂, whose bands overlap by over 1 eV, it had the right signs, and missed their small coefficients by up to 7 μV/K. Our only test on a doped crystal whose bands overlap by over 0.1 eV in r²SCAN was Cu₃SbSe₄, which is really a semiconductor, and there it missed measured coefficients by up to 340 μV/K."}, "notes": ["BoltzTraP2 interpolated the bands from 690 k-points that symmetry leaves distinct, and misses further points near the edges by about 1 meV.", "Each mass is that of one parabolic band with as many electrons and the same conductivity or Seebeck coefficient. Those are of the electrons alone, and count the undoped crystal's own among them.", "The values without an axis are for grains of all orientations side by side. In so low a symmetry the axes are the conductivity's principal ones, which are found anew at each doping and temperature.", "While one sign of carrier conducts, the coefficient depends on how the relaxation time changes with energy, and not on its length. The second set of values has scattering in proportion to the density of states, which in doped crystals missed measurements by more, nearly always falling short, and sometimes had the wrong sign. Among undoped semimetals it had the measured sign in CoSi, NbP, NbAs, TaAs and ScAs, but on r²SCAN's bands not in Fe₂VAl.", "Doping only moves the Fermi level in the static crystal's bands, which is crude at 10²¹ per cm³. Phonon drag and polarons are left out, and whether the crystal can be so doped or so heated isn't calculated."], "caution": "Some of these results are doubtful; see the notes after them.", "structure": {"cell": {"a": 6.915, "b": 4.145, "c": 7.688, "beta": 90.27}, "sites": [["Zr", "1a", 0, 0, 0], ["Zr", "1a", 0.477, 0, 0.9081], ["Zr", "1b", 0.5398, 0.5, 0.4968], ["Ni", "1a", 0.4023, 0, 0.2594], ["Ni", "1b", 0.623, 0.5, 0.1438], ["Pd", "1a", 0.8624, 0, 0.6337], ["Pd", "1b", 0.1738, 0.5, 0.7726], ["Sb", "1a", 0.2512, 0, 0.5667], ["Sb", "1a", 0.7736, 0, 0.3017], ["Sb", "1b", 0.2551, 0.5, 0.128], ["Sb", "1b", 0.7614, 0.5, 0.8313]], "relaxed_in": "r²SCAN", "starting_structure": "a calculated one from the Open Quantum Materials Database"}, "values": {"net_doping_per_cm3": [1e+18, 1e+19, 1e+20, 1e+21], "seebeck_coefficient_microvolt_per_K": {"300 K": [-23, -23, -24, -26], "600 K": [-30, -30, -32, -37], "900 K": [-34, -34, -35, -39]}, "seebeck_coefficient_with_scattering_by_density_of_states_microvolt_per_K": {"300 K": [21, 21, 19, 6], "600 K": [28, 28, 28, 21], "900 K": [25, 25, 25, 25]}, "seebeck_coefficient_by_axis_microvolt_per_K": {"best conducting": {"300 K": [7, 6, 6, 0], "600 K": [13, 13, 12, 1], "900 K": [13, 13, 13, 5]}, "second": {"300 K": [-41, -41, -41, -33], "600 K": [-63, -63, -62, -54], "900 K": [-77, -77, -76, -65]}, "third": {"300 K": [-86, -86, -85, -62], "600 K": [-108, -108, -107, -89], "900 K": [-106, -106, -106, -96]}}, "conductivity_over_relaxation_time_1e18_per_ohm_m_s": {"300 K": [32, 33, 33, 40], "600 K": [34, 34, 35, 40], "900 K": [35, 35, 36, 40]}, "conductivity_over_relaxation_time_by_axis_1e18_per_ohm_m_s": {"best conducting": {"300 K": [50, 50, 49, 48], "600 K": [53, 53, 53, 51], "900 K": [56, 56, 56, 54]}, "second": {"300 K": [35, 35, 36, 48], "600 K": [34, 34, 35, 44], "900 K": [33, 33, 34, 41]}, "third": {"300 K": [13, 13, 14, 25], "600 K": [15, 15, 16, 24], "900 K": [17, 17, 18, 24]}}, "undoped_seebeck_coefficient_microvolt_per_K": {"300 K": -23, "600 K": -30, "900 K": -34}, "undoped_seebeck_coefficient_with_scattering_by_density_of_states_microvolt_per_K": {"300 K": 21, "600 K": 28, "900 K": 25}, "undoped_seebeck_coefficient_by_axis_microvolt_per_K": {"best conducting": {"300 K": 7, "600 K": 13, "900 K": 13}, "second": {"300 K": -41, "600 K": -63, "900 K": -77}, "third": {"300 K": -86, "600 K": -108, "900 K": -106}}, "undoped_conductivity_over_relaxation_time_1e18_per_ohm_m_s": {"300 K": 32, "600 K": 34, "900 K": 35}, "undoped_conductivity_over_relaxation_time_by_axis_1e18_per_ohm_m_s": {"best conducting": {"300 K": 50, "600 K": 53, "900 K": 56}, "second": {"300 K": 35, "600 K": 34, "900 K": 33}, "third": {"300 K": 13, "600 K": 15, "900 K": 17}}, "undoped_carriers_of_each_sign_per_cm3": {"300 K": 6.3e+20, "600 K": 7.6e+20, "900 K": 9.7e+20}, "fermi_level_above_the_conduction_band_bottom_eV": {"300 K": [0.13, 0.13, 0.13, 0.19], "600 K": [0.11, 0.11, 0.12, 0.17], "900 K": [0.09, 0.1, 0.1, 0.16]}, "conductivity_mass_in_electron_masses": {"300 K": [1.3, 1.3, 1.4, 1.5], "600 K": [1.5, 1.5, 1.6, 1.7], "900 K": [1.8, 1.8, 1.9, 2.0]}, "seebeck_mass_in_electron_masses": {"300 K": [2.8, 2.8, 2.8, 2.8], "600 K": [2.6, 2.6, 2.6, 2.6], "900 K": [2.4, 2.4, 2.4, 2.3]}, "highest_power_factor_over_relaxation_time_1e10_W_per_m_K2_s": {"300 K": 2.7, "600 K": 5.5, "900 K": 6.1}, "doping_at_that_power_factor_per_cm3": {"300 K": 9e+20, "600 K": 1e+21, "900 K": 1e+21}, "seebeck_coefficient_at_that_power_factor_microvolt_per_K": {"300 K": -26, "600 K": -37, "900 K": -39}, "overlap_of_these_bands_eV": 0.36}, "ground_state": {"method": "r²SCAN", "program": "dft", "energy_above_hull_meV_per_atom": 108, "magnetic_order": "none"}, "notes_on_the_results": {"notes": ["The undoped crystal's own electrons and holes change the coefficient by 10 μV/K or more up to 10²¹ per cm³ at 300 K, up to 10²¹ at 600 K and up to 10²¹ at 900 K, and the second set's often at heavier doping and lower temperature too. Those values hang on the overlap, and on giving electrons and holes the same relaxation time. HSE06 gives these bands no gap.", "The bands have an overlap of 0.36 eV, against an overlap of 0.36 eV without spin–orbit coupling. A narrow gap or an overlap can change much with the method, and these results with it.", "Within 0.3 eV of their bottom, the conduction bands have minima at the zone-boundary point k = (0, 0.5, 0.5) (one valley), at the zone-boundary point k = (0, 0, 0.5) (one valley, 0.05 eV higher), at the zone-boundary point k = (0.5, 0, −0.5) (one valley, 0.10 eV higher) and at the zone-boundary point k = (0, 0.5, 0.5) (one valley, 0.18 eV higher). Here k is in the reciprocal axes of the conventional cell. Valleys with a barrier of under 15 meV between them count as one.", "If the real crystal has a gap, even HSE06 may leave it too narrow or closed, since the structure was relaxed without one, which can move the bonds that set it.", "The undoped values hang on the overlap, and the coefficient above all on the assumption that electrons and holes have the same relaxation time. At 300, 600 and 900 K the two sets disagree even in its sign, so the bands alone don't settle it.", "The highest power factor is sought among the dopings of 10¹⁷ to 10²¹ per cm³ that give the coefficient the carriers' own sign, and leave the Fermi level within 0.5 eV of the overlap. At 600 and 900 K it is still rising at one of those limits. At 300, 600 and 900 K its coefficient is under 100 μV/K in size, so the carriers' own conduction of heat would leave a poor thermoelectric."]}, "run_times": {"this_property": ["r²SCAN+SOC single point with band energies, 6 runs (11 atoms, 224 k-points): from 70 s (bands at 127 k-points) to 3.3 min (bands at 139 k-points) on 16 vCPUs, summing to 13 min.", "BoltzTraP2, band interpolation and Boltzmann transport (11 atoms, 24 bands, 690 irreducible k-points): 45 s on 4 vCPUs (Intel Xeon).", "BoltzTraP2, band interpolation and search for valleys (11 atoms, 24 bands, 690 irreducible k-points): 26 s on 4 vCPUs (Intel Xeon).", "Together these used 3.6 vCPU-hours."]}}